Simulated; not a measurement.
{"formula": "ZrTi7N8", "space_group": "Fm-3m", "property": "dilute substitutional solute", "of": {"solute": "Hf"}, "method": {"name": "r²SCAN supercell, relaxed in a fixed cell and corrected for its strain", "program": "dft", "known_error": "In pure non-magnetic metals, plain r²SCAN missed 22 measured heats of solution by 0.13 eV on average and up to 0.5, 32 changes of volume by 0.6 Å³ and up to 3.8, with transition metals' the worst, and 18 bindings with a vacancy by 0.07 eV and up to 0.2, and all three heats at saturation were 0.3 to 0.7 eV too high; no compound was checked."}, "notes": ["One atom of Hf took the place of one of Zr or Ti or N in a supercell of 96 atoms that repeats every 10.5 Å, and the atoms were relaxed in the fixed cell. Each of five unlike sites was calculated.", "No site between the atoms was calculated. Each relaxation kept its starting symmetry, so a lower form with less would have been missed. Zero-point motion and the entropy of vibrations are left out.", "An element's sites are numbered in the order in which the structure lists them."], "values": {"replaces": "Zr", "heat_of_solution_from_its_element_eV": -3.04, "chemical_potential_of_the_replaced_atom_for_that_heat_from_its_element_eV": -2.88, "heat_of_solution_at_saturation_eV": -0.1, "change_of_volume_Å3_per_solute_atom": -0.8}, "structure": {"cell": {"a": 8.569}, "sites": [["Zr", "4a", 0, 0, 0], ["Ti", "4b", 0.5, 0.5, 0.5], ["Ti", "24d", 0, 0.25, 0.25], ["N", "8c", 0.25, 0.25, 0.25], ["N", "24e", 0.2561, 0, 0]], "relaxed_in": "r²SCAN", "starting_structure": "an ordered model of a disordered alloy, made by putting other elements into a structure from the Materials Project or the Crystallography Open Database and relaxing it with the learned potential PET-OMat"}, "ground_state": {"method": "r²SCAN", "program": "dft", "energy_above_hull_meV_per_atom": 33, "magnetic_order": "none"}, "notes_on_the_results": {"notes": ["Its heat of solution on Zr is −3.04 eV, counted from hcp Hf (space group P6_3/mmc), so dissolving it gives off heat. That is for the growth of the host that favours the solute most, with a chemical potential, counted from the element at 0 K, of −2.88 eV for Zr, in equilibrium with N₂ gas at 1000 K and 1 bar and solid TiN from the Materials Project. It would be −2.68 eV on Ti2, −2.45 eV on Ti1, 8.25 eV on N1 and 8.86 eV on N2, in the growth that favours each. So those differences aren't site preferences. In a growth in which the host is poorest in Zr, the Hf prefers the site of Zr to that of Ti2 by 0.36 eV. In a growth in which the host is poorest in Ti, the Hf prefers the site of Zr to that of Ti2 by 0.36 eV. In a growth in which the host is poorest in N, the Hf prefers the site of Zr to that of Ti2 by 0.36 eV. At saturation the heat on Zr is −0.10 eV, with chemical potentials, counted from the elements at 0 K, of −2.78 eV for Hf and −2.71 eV for Zr, in equilibrium with solid TiN from the Materials Project and solid HfZrN₂ from Alexandria. That heat depends on how stable solid HfZrN₂ really is, for which only a predicted structure was used. With little or no cost even then, it may dissolve far beyond the dilute limit, or form a compound that isn't listed. The host lies 33 meV per atom above its competing phases, which set the chemical potentials. Its own atoms' are on average that much higher, and one element's may be several times that, which would shift the heats.", "Relaxing moves the nearest atoms: 6 N by 0.02 Å inwards on average. By the cell's stress and the host's bulk modulus, each atom of Hf would shrink the crystal by 0.8 Å³, or 9% of a mean atom's volume. No moment was put on the solute."]}, "run_times": {"this_property": ["Choice of a supercell: 2 s on 16 vCPUs (AMD EPYC).", "r²SCAN single point, 3 runs (16 atoms, 1,080 k-points): 44 s to 2.0 min each on 4 vCPUs (Intel Xeon), summing to 3.6 min.", "r²SCAN single point, 10 runs (96 atoms): from 75 s (3×3×3 k-mesh, spin-polarised) to 8.0 min (180 k-points) on 16 vCPUs (AMD EPYC), summing to 36 min.", "r²SCAN relaxation in a fixed cell, 10 runs (96 atoms, 3×3×3 k-mesh): from 50 s (3 steps) to 6.3 min (15 steps) on 16 vCPUs (AMD EPYC), summing to 22 min.", "Together these used 16 vCPU-hours.", "Its runs, timed or not, include those on the perfect crystal, but not any shared ones behind its elements' energies and its competing phases."]}}